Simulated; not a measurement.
{"formula": "Sr5V2N6", "space_group": "C2/c", "property": "orbital make-up of the electronic states", "method": {"name": "r²SCAN, with Löwdin's projections of the states", "program": "our DFT code", "known_error": "In our tests on 61 crystals, our DFT code and VASP agreed within 0.05 eV on a centre and 1 point on a share nine times in ten, but another choice of orbitals often changes a share by 10 to 60% of itself, and typically moves a centre by 0.1 eV, or by 0.3 for an early metal's d and 0.7 for a metal's p."}, "notes": ["Our DFT code projects the states on free atoms' orbitals, made orthogonal by Löwdin's method, and our own script averages over energy, so counts and shares are approximate.", "A shell's centre is the mean energy of the middle 80% of its filled states, over all its element's atoms, and its marks are the means around their 10% and 90% points. Its count includes its share of the bonds, so a formally empty shell has one too.", "What a shell has below the lowest energy that is counted, as in the 2s bands of N, O and F, is left out, so its count can be short.", "Energies are from the valence-band top, and states are counted down to −12 eV. A shell may have gaps between its marks, so its centre is a mean and needn't be a level. Weight in a distant band can pull a mark far out, and the centre too.", "The shares of the highest filled and the lowest empty state are means over any states that are degenerate with them. Those within 0.3 eV can differ, since a flatter band nearby can outweigh that state.", "The rest of the states lies in shells that aren't named, such as most elements' outer s, or in no orbital, as between the atoms. Most metals' empty p shells aren't projected on, so their neighbours' counts and shares take in part of that weight.", "The empty d shell of Sr is projected on for the shares, and not for the counts.", "The d shell of Sr is wide enough to take in part of the neighbours' states, so its weight in the filled states can be too high."], "caution": "The crystal's structure or ground state is in some doubt; see the notes after the results.", "values": {"filled_shells": {"V 3d": {"electrons_per_atom": 3.4, "centre_eV": -3.4, "lower_mark_eV": -4.7, "upper_mark_eV": -0.2}, "N 2p": {"electrons_per_atom": 4.5, "centre_eV": -3.44, "lower_mark_eV": -4.5, "upper_mark_eV": -2.3}}, "shares_within_0.3_eV_of_the_valence_band_top_percent": {"V 3d": 67, "Sr 4d": 20, "N 2p": 7, "the rest": 6}, "shares_within_0.3_eV_of_the_conduction_band_bottom_percent": {"Sr 4d": 51, "V 3d": 27, "N 2p": 6, "the rest": 17}, "shares_of_the_highest_filled_state_percent": {"V 3d": 69, "Sr 4d": 15, "N 2p": 10, "the rest": 6}, "shares_of_the_lowest_empty_state_percent": {"Sr 4d": 51, "V 3d": 23, "N 2p": 4, "the rest": 22}}, "structure": {"cell": {"a": 10.336, "b": 6.545, "c": 13.633, "beta": 101.55}, "sites": [["Sr", "4e", 0, 0.1175, 0.25], ["Sr", "8f", 0.069, 0.2404, 0.9977], ["Sr", "8f", 0.1575, 0.4137, 0.7172], ["V", "8f", 0.2245, 0.3632, 0.4263], ["N", "8f", 0.0605, 0.4476, 0.3719], ["N", "8f", 0.1504, 0.0498, 0.642], ["N", "8f", 0.2267, 0.0647, 0.4346]], "relaxed_in": "r²SCAN", "starting_structure": "a calculated one from the Alexandria database"}, "ground_state": {"method": "r²SCAN", "program": "our DFT code", "energy_above_hull_meV_per_atom": 66, "magnetic_order": "none"}, "notes_on_the_results": {"notes": ["The remaining notes are on the crystal's structure and ground state.", "In r²SCAN, a gap as narrow as this crystal's is often half the real one, or less."]}, "run_times": {"this_property": ["Our DFT code, r²SCAN single point with density of states, 2 runs (26 atoms, 108 k-points, 500-point k-mesh for the density of states): 80 to 86 s each on 16 vCPUs (AMD EPYC).", "Of these, the runs added for the analysis of the shells (methods run: r²SCAN) used 21 vCPU-minutes.", "Of these, the runs added for the analysis of the band edges (methods run: r²SCAN) used 23 vCPU-minutes.", "A calculation may also rest on runs that weren't added for it."]}}